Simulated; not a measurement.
{"formula": "CdS", "space_group": "F-43m", "property": "a dopant's or impurity's charge states, levels and formation energy", "of": {"defect": "interstitial O"}, "series": ["Guests between the atoms in CdS (F-43m)", "O between the atoms in different crystals"], "results": {"r²SCAN": {"method": {"name": "r²SCAN supercell at one k-point, searched from several starting structures in PBEsol, corrected for its size, and set against HSE06's band edges, with the energies of the states that are stable or nearly so from a larger supercell of 128 atoms", "program": "VASP 6.6.1 for the supercells and the alignment of the band edges, and our DFT code for the host's permittivities, gap in HSE06 and competing phases, with our own scripts for the search, the relaxations and the size correction", "known_error": "As it's run here, against 10 measured levels of interstitials (all in Si or Ge), this method was 0.08 eV off on average, or 7% of the gap (18% at worst), where guessing mid-gap is 27% off. Any that it didn't find in the gap (2) count as at its edge. That passed our mark. The tests of the method as it's run here weren't blind: the calculation, and our rules for which values count, were refined after results on those cases had been seen, though nothing was fitted to them. Formation energies were checked only for 8 interstitial 3d metals in Si, and were 0.43 eV (16%) from measured ones on average, and mostly too low.", "formation_energies": "They are VASP's, all raised by 0.07 eV, which is our DFT code's difference from it on single points at a charge of 0, each with its own elements. That is because VASP's PAW files here are lighter."}, "values": {"host_band_gap_in_HSE06_eV": 2.11, "stable_charges": [1, 0, -2], "transition_levels": [{"charges": "+1/0", "above_valence_band_eV": 0.71, "below_conduction_band_eV": 1.4}, {"charges": "0/-2", "above_valence_band_eV": 2.0, "below_conduction_band_eV": 0.1}], "formation_energy_with_fermi_level_at_valence_band_top_eV": {"+1": 1.4, "0": 2.1, "-1": 4.58, "-2": 6.11}, "formation_energy_with_fermi_level_in_mid_gap_eV": 2.1, "growth_for_these_energies": {"favours_the_defect": "most", "chemical_potentials_from_elements_at_0_K_eV": {"O": -1.89}, "in_equilibrium_with": ["solid CdSO₄ from the Materials Project"]}, "unpaired_electrons": {"+1": 1, "0": 0, "-2": 0}}, "bader_charges": {"method": "Bader's partition of r²SCAN's density in our DFT code, on VASP's structures and spins, in units of e. They are usually much smaller than formal charges.", "by_the_cell's_charge": {"+1": {"guest": -1.17, "nearest_neighbours": [{"element": "S", "count": 1, "mean_charge": 0.51, "in_the_perfect_crystal": -0.94}]}, "0": {"guest": -1.22, "nearest_neighbours": [{"element": "S", "count": 1, "mean_charge": 0.12, "in_the_perfect_crystal": -0.94}]}, "−2": {"guest": -1.24, "nearest_neighbours": [{"element": "Cd", "count": 4, "mean_charge": 1.03, "in_the_perfect_crystal": 0.94}]}}}, "second_code": {"method": "Our DFT code repeated the stable states in r²SCAN as single points on VASP's structures and spins, with its own PAW files and its own energies of the elements. It then searched each for a lower electronic state, with the spin free and the atoms held. The structures, the band edges, any change in a larger supercell and any hydrogen-like estimate are taken from the first calculation, so those aren't checked.", "levels_above_valence_band": {"(+1/0)": {"VASP_eV": 0.71, "dft_eV": 0.68, "difference_as_percent_of_the_gap": -1.0}, "(0/−2)": {"VASP_eV": 2.0, "dft_eV": 1.96, "difference_as_percent_of_the_gap": -2.0}}, "formation_energy_from_the_elements_in_mid_gap": {"VASP_eV": 0.14, "dft_eV": 0.21, "difference_as_percent": 46.9}, "search_by_charge": {"+1": "It found no state more than 0.05 eV lower.", "0": "It found no state more than 0.05 eV lower.", "−2": "It found no state more than 0.05 eV lower."}}, "g0w0": {"method": "Our DFT code ran G₀W₀ from r²SCAN, without spin–orbit coupling, on the host's own cell, with a k-mesh of 4×4×4, and on the defect's closed shells, with the supercell's 54 sites and one k-point. A closed shell's quasiparticle gives the level with the atoms held, and our own code corrects that for the cell's size, taking its charge as a point. VASP's energy of the relaxation that follows is added where an electron leaves, and subtracted where one arrives. A level that takes several electrons at once is the mean of its steps. These levels weren't converged in the cell's size or checked against measurements, and a d or f level can depend strongly on the functional from which G₀W₀ starts.", "host's_gap_eV": 2.37, "levels": {"(+1/0)": {"r²SCAN's_level_as_percent_of_HSE06's_gap": 34, "G₀W₀'s_level_above_its_valence_band_eV": 0.79, "as_percent_of_its_gap": 33, "steps": [{"from_charge": 0, "to_charge": 1, "G₀W₀'s_level_with_the_atoms_held_eV": 0.28, "r²SCAN's_relaxation_energy_eV": 0.44, "change_in_a_larger_supercell_eV": 0.06}]}}}}, "HSE06": {"method": {"name": "HSE06 supercell at one k-point, with the atoms relaxed from where r²SCAN left them after a search in PBEsol, and corrected for its size, with r²SCAN's changes of energy in a larger supercell of 128 atoms", "program": "Our DFT code, after the semilocal runs in VASP 6.6.1, with our own scripts for the search, the relaxations and the size correction", "known_error": "As it's run here, against 9 measured levels of interstitials (all in Si or Ge), this method was 0.13 eV off on average, or 12% of the gap (28% at worst), where guessing mid-gap is 26% off. Any that it didn't find in the gap (2) count as at its edge. That missed our pass mark, since it lacked over a fifth of the levels. It gave no value for 1 more. The tests of the method as it's run here weren't blind: the calculation, and our rules for which values count, were refined after results on those cases had been seen, though nothing was fitted to them."}, "values": {"host_band_gap_eV": 2.11, "stable_charges": [1, 0], "transition_levels": [{"charges": "+1/0", "above_valence_band_eV": 0.69, "below_conduction_band_eV": 1.42}]}}, "DD-RSH-CAM": {"method": {"name": "DD-RSH-CAM supercell at one k-point, with the atoms relaxed from where r²SCAN left them after a search in PBEsol, and corrected for its size, with r²SCAN's changes of energy in a larger supercell of 128 atoms", "program": "Our DFT code, after the semilocal runs in VASP 6.6.1, with our own scripts for the search, the relaxations and the size correction", "known_error": "As it's run here, against 9 measured levels of interstitials (all in Si or Ge), this method was 0.23 eV off on average, or 20% of the gap (54% at worst), and mostly too high, where guessing mid-gap is 26% off. Any that it didn't find in the gap (2) count as at its edge. That missed our pass mark, since it lacked over a fifth of the levels. It gave no value for 1 more. The tests of the method as it's run here weren't blind: the calculation, and our rules for which values count, were refined after results on those cases had been seen, though nothing was fitted to them."}, "values": {"host_band_gap_eV": 2.68, "stable_charges": [1, 0, -2], "transition_levels": [{"charges": "+1/0", "above_valence_band_eV": 1.08, "below_conduction_band_eV": 1.6}, {"charges": "0/-2", "above_valence_band_eV": 2.57, "below_conduction_band_eV": 0.11}]}}}, "agreement": "The functionals r²SCAN, HSE06 and DD-RSH-CAM agree that this defect can turn positive (a donor level), but not on whether it can also turn negative (an acceptor level): in r²SCAN and DD-RSH-CAM it is stable at a charge of +1, 0 and −2; in HSE06 at +1 and 0. A level counts here however deep it is, and needn't dope the crystal. Of the levels that can be compared, (+1/0) differs most: r²SCAN, HSE06 and DD-RSH-CAM put it 34%, 33% and 40% of the way up their gaps, and differ by 7% of the gap. These results aren't independent: the hybrids start from r²SCAN's structures and spins, or from each other's, and try no other charge, and r²SCAN takes HSE06's band edges.", "formation_energy_from_the_elements_in_mid_gap": {"about": "The guest comes from its element at 0 K, and any atom that it replaces returns to its own, so no compound limits their chemical potentials. The Fermi level is in the middle of HSE06's gap, and each method has its own lowest charge there. The elements have r²SCAN's structures and magnetic orders in each method, but for weak moments and moves worth under 0.05 eV, and any change that r²SCAN found in a larger supercell is added in each. Unless it's noted otherwise, the r²SCAN and rev-vdW-DF2 values are VASP's, shifted by our DFT code's difference from it on single points in r²SCAN. The HSE06 value comes from the same code and supercells as its levels, with no dispersion forces. The rev-vdW-DF2 value comes from single points in VASP on r²SCAN's structures and spins, at each charge within 0.5 eV of the lowest in r²SCAN. HSE06's and rev-vdW-DF2's formation energies haven't been checked against measurements.", "r²SCAN": {"program": "VASP, shifted towards our DFT code", "charge": 0, "energy_eV": 0.21}, "HSE06": {"program": "our DFT code", "charge": 0, "energy_eV": 0.35, "by_charge_with_fermi_level_at_valence_band_top_eV": {"+1": -0.33, "0": 0.35}}, "rev-vdW-DF2": {"program": "VASP, shifted towards our DFT code", "charge": 0, "energy_eV": 0.07}, "agreement": {"on_the_sign": "too near zero to tell", "spread_eV": 0.28, "spread_as_percent_of_the_mean_size": 133}}, "explaining_quantities": {"about": "These are for the first supercell, and the charges that came out stable, except those whose energy is only an estimate. Each functional relaxes from the last one's structure, and stops once it's predicted to gain under 8 meV more (16 in r²SCAN, after its first step), so distances may be a few hundredths of an Å off its own minimum, or still the last one's. One k-point can split bonds that should be equal, by as much as 6% for a soft centre in a narrow gap, and so a splitting of that size doesn't show a real distortion. A guest's move off its site may be false too. Orbitals are Kohn–Sham ones at the supercell's one k-point, which misses the band edges, and count from that functional's own valence-band top with no correction for the cell's charge, so they aren't transition levels. The nearest atoms needn't all be bonded.", "host_band_edges_on_r²SCAN's_structure_with_the_mean_potentials_aligned": {"r²SCAN": {"valence_band_top_eV": 0.0, "conduction_band_bottom_eV": 1.54}, "HSE06": {"valence_band_top_eV": -0.38, "conduction_band_bottom_eV": 1.72}}, "host_static_permittivity_in_r²SCAN_principal_values": [9.1, 9.1, 9.1], "r²SCAN": {"moments_and_shares": "within VASP's atomic spheres", "by_charge": {"+1": {"nearest_atoms_Å": {"S": [1.58, 3.55], "Cd": [2.41, 2.43]}, "largest_move_of_a_host_atom_Å": 0.52, "the_cell's_moment_μB": 1, "moment_on_the_guest_μB": 0.25, "highest_filled_orbital": {"eV": -0.13, "percent_on_the_guest": 0}, "lowest_empty_orbital": {"eV": 0.63, "percent_on_the_guest": 30}}, "0": {"no_atom_moved_in_this_functional": true, "nearest_atoms_Å": {"S": [1.62, 3.13], "Cd": [2.14, 2.84]}, "largest_move_of_a_host_atom_Å": 0.46, "the_cell's_moment_μB": 0, "highest_filled_orbital": {"eV": 0.34, "percent_on_the_guest": 46}, "lowest_empty_orbital": {"eV": 2.46, "percent_on_the_guest": 0}}, "-2": {"no_atom_moved_in_this_functional": true, "nearest_atoms_Å": {"Cd": [2.21, 2.21, 2.21, 2.21]}, "largest_move_of_a_host_atom_Å": 0.34, "the_cell's_moment_μB": 0, "highest_filled_orbital": {"eV": 0.77, "percent_on_the_guest": 48}, "lowest_empty_orbital": {"eV": 2.55, "percent_on_the_guest": 1}}}}, "HSE06": {"moments_and_shares": "Hirshfeld's and Voronoi's, in our DFT code", "by_charge": {"+1": {"nearest_atoms_Å": {"S": [1.56, 3.57], "Cd": [2.41, 2.44]}, "largest_move_of_a_host_atom_Å": 0.54, "the_cell's_moment_μB": 1, "moment_on_the_guest_μB": 0.27, "highest_filled_orbital": {"eV": -0.17, "percent_on_the_guest": 0}, "lowest_empty_orbital": {"eV": 1.41, "percent_on_the_guest": 24}}, "0": {"nearest_atoms_Å": {"S": [1.62, 3.15], "Cd": [2.13, 2.83]}, "largest_move_of_a_host_atom_Å": 0.46, "the_cell's_moment_μB": 0, "highest_filled_orbital": {"eV": 0.19, "percent_on_the_guest": 30}, "lowest_empty_orbital": {"eV": 3.06, "percent_on_the_guest": 0}}}}, "DD-RSH-CAM": {"moments_and_shares": "Hirshfeld's and Voronoi's, in our DFT code", "by_charge": {"+1": {"nearest_atoms_Å": {"S": [1.52], "Cd": [2.4, 2.43, 3.56]}, "largest_move_of_a_host_atom_Å": 0.54, "the_cell's_moment_μB": 1, "moment_on_the_guest_μB": 0.29, "highest_filled_orbital": {"eV": -0.18, "percent_on_the_guest": 0}, "lowest_empty_orbital": {"eV": 2.31, "percent_on_the_guest": 23}}, "0": {"nearest_atoms_Å": {"S": [1.59, 3.17], "Cd": [2.1, 2.8]}, "largest_move_of_a_host_atom_Å": 0.43, "the_cell's_moment_μB": 0, "highest_filled_orbital": {"eV": 0.13, "percent_on_the_guest": 23}, "lowest_empty_orbital": {"eV": 3.67, "percent_on_the_guest": 0}}, "-2": {"nearest_atoms_Å": {"Cd": [2.18, 2.18, 2.18, 2.18]}, "largest_move_of_a_host_atom_Å": 0.37, "the_cell's_moment_μB": 0, "highest_filled_orbital": {"eV": 0.43, "percent_on_the_guest": 32}, "lowest_empty_orbital": {"eV": 3.76, "percent_on_the_guest": 0}}}}}, "structure": {"host": {"relaxed_in": "r²SCAN", "relaxed_by": "our DFT code", "cell": {"a": 5.878}, "sites": [["Cd", "4a", 0, 0, 0], ["S", "4c", 0.25, 0.25, 0.25]], "starting_structure": "a measured one from the Crystallography Open Database"}, "defect_in_r²SCAN": {"supercell_vectors_Å": [[-8.816, 0.0, 8.816], [0.0, 8.816, 8.816], [-8.816, 8.816, 0.0]], "the_16_nearest_atoms_from_the_guest_by_charge_Å": {"+1": [["S", -0.05, -1.57, 0.05], ["Cd", 1.62, 0.73, -1.62], ["Cd", -1.63, 0.77, 1.64], ["S", -0.07, 1.93, -2.98], ["S", 2.98, 1.93, 0.07], ["S", -2.99, 1.94, -0.06], ["Cd", 1.66, -2.67, 1.68], ["Cd", -1.69, -2.67, -1.66], ["S", 0.07, 1.95, 3.0], ["Cd", -1.49, 3.43, -1.48], ["Cd", 1.49, 3.44, 1.49], ["S", 2.89, -1.04, -2.88], ["S", -2.88, -1.03, 2.89], ["S", -2.98, -1.02, -2.96], ["S", 2.97, -1.02, 2.98], ["Cd", -1.48, 0.42, -4.44]], "0": [["S", 1.35, -0.36, -0.83], ["Cd", -0.53, 1.71, 1.18], ["Cd", -0.32, -1.69, -2.26], ["S", -1.88, 0.03, 2.51], ["Cd", 2.78, -1.55, 0.89], ["S", -1.73, -2.96, -0.6], ["S", -1.78, 3.0, -0.57], ["Cd", -3.14, -1.44, 0.87], ["Cd", 2.6, 1.52, -2.02], ["S", -1.71, -0.03, -3.53], ["S", 1.19, -2.9, 2.36], ["S", 1.25, 2.93, 2.39], ["Cd", -3.15, 1.44, -2.01], ["Cd", -0.28, -1.42, 3.82], ["Cd", -0.25, -4.39, 0.89], ["S", -4.66, 0.0, -0.56]], "-2": [["Cd", -1.27, 1.28, -1.27], ["Cd", 1.28, 1.28, 1.27], ["Cd", 1.28, -1.27, -1.28], ["Cd", -1.28, -1.28, 1.28], ["S", -3.12, 0.0, 0.01], ["S", 0.01, -3.13, 0.0], ["S", 0.0, 0.0, 3.13], ["S", 0.02, 0.0, -3.13], ["S", 3.13, 0.0, -0.01], ["S", 0.01, 3.13, 0.0], ["Cd", -4.44, -1.47, -1.48], ["Cd", -1.48, -4.44, -1.49], ["Cd", 1.49, -4.44, 1.48], ["Cd", 1.49, -1.48, 4.44], ["Cd", 4.45, -1.47, 1.47], ["Cd", -1.47, -1.47, -4.45]]}}}, "notes": {"on all the methods": ["Charges from +2 to −2 were calculated, in a supercell of 54 atoms whose images lie 12.5 Å apart. There, at one mean-value k-point, away from Γ, VASP relaxed 74 defect structures with PBEsol, and then, with r²SCAN, the best at each charge that the defect held. A relaxation stops, often at its first step in the second functional, once it is predicted to gain under 4 meV more in the first or 8 meV in the second (16 after its first step), and that gain is counted. One that runs out of steps may have up to 50 meV left. The size correction (after Kumagai and Oba) uses a static permittivity of 9.1. Of the structures in PBEsol, 40 began from random places, at charges of +1, 0, −1 and −2, and 15 of these came to no usable end. Where PBEsol left other forms near the best there, the lowest few were relaxed in r²SCAN too. Last, nine in PBEsol began from the best structure of a nearby charge. That stage, with its finds carried to nearby charges, lowered the first supercell's own state by 0.08 eV at +1. Since the first supercell's size can decide between close structures, three more of them, at a charge of 0, were relaxed in r²SCAN in a larger one too. No clearly lower state came of that.", "Only its likeliest places and some random ones were calculated, so a lower one may have been missed.", "A guest that takes a host atom's site, and leaves that atom between the others, can count as this defect too, but the search often misses such forms. The values aren't compared with those of the two as separate defects, which may cost less.", "Only the nearest neighbours are listed, so longer bonds may be left out.", "Every value leaves out spin–orbit coupling, which in r²SCAN narrows the host's gap by 0.02 eV (1%).", "The host was relaxed with its symmetry kept. On a coarser k-mesh that both codes took, VASP's gap with the supercell's PAW files differs from our DFT code's in HSE06 by −0.006 eV (−0.3%), and in DD-RSH-CAM by +0.008 eV (+0.3%).", "DD-RSH-CAM's share of exact exchange comes from the electronic permittivity in r²SCAN, and wasn't made self-consistent. Fitted to the screening in the random-phase approximation on r²SCAN's bands, its inverse range is 1.23 Å⁻¹.", "The search can still miss a lower structure. In 91 settled defects of a random sample, twelve further random starting structures at each charge that they held lowered the least energy at some Fermi level by over 0.1 eV in 11, in r²SCAN's first supercell. The median of those falls was 0.4 eV (17% of the gap), and the largest 1.9 eV. Counting unstable charges too, 27 of 424 states fell by over 0.1 eV. This record's values include no such further random structures.", "At a charge of +1, the stage with random starts replaced the search's earlier state, for a gain of under 0.5 eV. That earlier state didn't go on to any larger supercell or hybrid, where it could be the lower. ", "To scale any error here, 0.1 eV is 4.7% of this crystal's gap in HSE06. The tests and other runs of ours that the methods' notes cite mostly used earlier builds of the programs."], "on r²SCAN": ["Aligned by the mean electrostatic potential, HSE06's valence-band top lies 0.39 eV below r²SCAN's, and its conduction-band bottom 0.18 eV above r²SCAN's, whose gap is 1.54 eV with the supercell's settings. Unless it is said below, a deep level stays put while those edges move, so its depth changes by that edge's shift.", "With r²SCAN, VASP also relaxed the states that are stable or nearly so in a larger supercell, of 128 atoms whose images lie 16.6 Å apart, and corrected them likewise. That changed their energies by −0.01 eV at +1, +0.05 eV at 0, −0.03 eV at −1 and −0.16 eV at −2. The results include those changes, while the structures and the relaxation that follows a capture are the first cell's. Any other charge takes the change of the nearest one that was repeated. Counting from the valence-band top, the first cell alone gave (+1/0) at 0.65 eV. A still larger cell might move (0/−2) by up to as much again, either way.", "The level (0/−2) takes more than one electron at once (negative U), and there the charge −1 lies 0.47 eV higher.", "At a charge of −2, it has 4 Cd at 2.21 Å. At a charge of 0, it has 1 S at 1.62 Å. At a charge of +1, with one unpaired electron and 85% of the atoms' spin on one S and one O, it has 1 S at 1.58 Å.", "From its element at 0 K, whatever else that would form, it costs 1.89 eV less.", "At a charge of +1 the defect can capture an electron from the conduction-band bottom, which frees 1.40 eV. Its luminescence isn't settled, since in one parabola the forces would account for under half of the relaxation within the cell (as where a bond forms or breaks, or more rarely where one k-point sets the two states' unlike orientations apart in energy). The atoms then move, by 8.6 amu^½ Å in mass-weighted distance. Any error in HSE06's gap passes into these energies.", "That near the conduction-band bottom, and at so high a charge, (0/−2) may not lie in the gap at all, given the error of the correction for the cell's size.", "With the Fermi level at the valence-band top, the formation energy is 2.41 eV at a charge of +2. By these runs that charge is never stable, and in a larger cell the defect may not keep it.", "O₂ is taken as no richer than at 1000 K and 1 bar, and all else is at 0 K.", "The level (0/−2) lies inside r²SCAN's own conduction band, and would leave the gap if it moved with that edge to HSE06's.", "The chemical potentials rest on energies at 0 K in r²SCAN, by our DFT code, of the elements, the host and any competing phases, each relaxed within its symmetry and searched for lower magnetic states in small cells. Those phases were picked from lists of known and predicted crystals by earlier calculations and learned potentials' estimates, so one may have been missed. Unmeasured cells that seem to be only the host with a little of the guest weren't counted."], "on HSE06": ["Our DFT code then relaxed the perfect cell and five of the defect's structures in HSE06, on the same lattice. The perfect cell's atoms hardly moved. The valence-band top is the perfect cell's highest level, moved by HSE06's step from its k-point to the true top, and the gap of 2.1 eV is HSE06's by our DFT code.", "At each structure's end our DFT code searched for a lower electronic state, with the net spin free. The atoms were held in that search, so it can miss a state that is lower only once they have moved. For the states that count it found none more than 0.03 eV lower.", "With r²SCAN, VASP also relaxed the states that are stable or nearly so in a larger supercell, of 128 atoms whose images lie 16.6 Å apart, and corrected them likewise. That changed their energies by −0.01 eV at +1, +0.05 eV at 0, −0.03 eV at −1 and −0.16 eV at −2. HSE06 wasn't run in that cell, and its energies at those charges are given the same changes. A still larger cell might move a level by up to as much again, either way. Any other charge takes the change of the nearest one that was repeated.", "As the Fermi level rises through the gap, the defect's charge goes from +1 to 0. (+1/0) lies 0.69 eV above the valence-band top and 1.42 eV below the conduction-band bottom. No negative state was found to be stable in the gap (though the crossing (0/−2) lies only 0.03 eV inside the conduction band).", "Counting from the valence-band top, the study from r²SCAN's energies, in the same gap, has (+1/0) at 0.71 eV; (0/−2) at 2.00 eV.", "At a charge of 0, it has 1 S at 1.62 Å. At a charge of +1, with one unpaired electron and 87% of the atoms' spin on one S and one O, it has 1 S at 1.56 Å.", "At a charge of −2 it can rearrange, but the best such structure that was found misses being stable by 0.06 eV where it comes nearest: it has 4 Cd at 2.20 Å.", "The defect's own relaxation in HSE06 gained 0.03 eV at +2, 0.02 eV at +1, 0.01 eV at 0, 0.05 eV at −1 and 0.01 eV at −2.", "At a charge of +1 the defect can capture an electron from the conduction-band bottom, which frees 1.42 eV. Its luminescence isn't settled, since in one parabola the forces would account for under half of the relaxation within the cell (as where a bond forms or breaks, or more rarely where one k-point sets the two states' unlike orientations apart in energy). The atoms then move, by 8.7 amu^½ Å in mass-weighted distance. Any error in HSE06's gap passes into these energies.", "The search can miss holes that are trapped on separate anions, and the hybrid was given a further start for them only where its notes say so, on one choice of atoms. So a state with several holes may lie lower than any here, by some tenths of an eV or more, which would move or add levels on the valence band's side."], "on DD-RSH-CAM": ["Our DFT code then relaxed the perfect cell and five of the defect's structures in DD-RSH-CAM, on the same lattice. The perfect cell's atoms hardly moved. The valence-band top is the perfect cell's highest level, moved by DD-RSH-CAM's step from its k-point to the true top, and the gap of 2.7 eV is DD-RSH-CAM's by our DFT code. DD-RSH-CAM's share of exact exchange falls from 100% at short range to 18% at long range, which is the inverse of the crystal's electronic permittivity, and is half way between at 0.4 Å.", "At each structure's end our DFT code searched for a lower electronic state, with the net spin free. The atoms were held in that search, so it can miss a state that is lower only once they have moved. For the states that count it found none more than 0.03 eV lower.", "With r²SCAN, VASP also relaxed the states that are stable or nearly so in a larger supercell, of 128 atoms whose images lie 16.6 Å apart, and corrected them likewise. That changed their energies by −0.01 eV at +1, +0.05 eV at 0, −0.03 eV at −1 and −0.16 eV at −2. DD-RSH-CAM wasn't run in that cell, and its energies at those charges are given the same changes. A still larger cell might move a level by up to as much again, either way. Any other charge takes the change of the nearest one that was repeated.", "As the Fermi level rises through the gap, the defect's charge goes from +1 to 0, then −2. (+1/0) lies 1.08 eV above the valence-band top and 1.60 eV below the conduction-band bottom. (0/−2) lies 2.57 eV above the valence-band top and 0.11 eV below the conduction-band bottom. It takes more than one electron at once (negative U), and there the charge −1 lies 0.43 eV higher.", "Counting from the valence-band top, the study from r²SCAN's energies, in HSE06's gap of 2.1 eV, has (+1/0) at 0.71 eV; (0/−2) at 2.00 eV. That puts (+1/0) 1.40 eV and (0/−2) 0.10 eV below HSE06's conduction-band bottom.", "At a charge of −2, it has 4 Cd at 2.18 Å. At a charge of 0, it has 1 S at 1.59 Å. At a charge of +1, with one unpaired electron and 90% of the atoms' spin on one S and one O, it has 1 S at 1.52 Å.", "At a charge of +2 it can rearrange, but the best such structure that was found misses being stable by 0.56 eV where it comes nearest: it has 2 S at 1.65 Å.", "The defect's own relaxation in DD-RSH-CAM gained 0.08 eV at +2, 0.05 eV at +1, 0.04 eV at 0, 0.13 eV at −1 and 0.03 eV at −2.", "At a charge of +1 the defect can capture an electron from the conduction-band bottom, which frees 1.60 eV. Its luminescence isn't settled, since in one parabola the forces would account for under half of the relaxation within the cell (as where a bond forms or breaks, or more rarely where one k-point sets the two states' unlike orientations apart in energy). The atoms then move, by 8.8 amu^½ Å in mass-weighted distance. Any error in DD-RSH-CAM's gap passes into these energies.", "That near the conduction-band bottom, and at so high a charge, (0/−2) may not lie in the gap at all, given the error of the correction for the cell's size.", "The search can miss holes that are trapped on separate anions, and the hybrid was given a further start for them only where its notes say so, on one choice of atoms. So a state with several holes may lie lower than any here, by some tenths of an eV or more, which would move or add levels on the valence band's side."]}, "run_times": ["HSE06 single point, with a search for lower states, in our DFT code, 2 runs (54 to 55 atoms): 486 to 550 s each on 8 vCPUs (Intel Xeon).", "HSE06 relaxation, with a search for lower states, in our DFT code, 7 runs (54 to 55 atoms): 243 to 5,271 s each on 8 vCPUs (AMD EPYC, Intel Xeon).", "HSE06 band edges of the host in our DFT code (2 atoms): 22 s on 16 vCPUs (Intel Xeon).", "DD-RSH-CAM single point, with a search for lower states, in our DFT code, 2 runs (54 to 55 atoms): 660 to 1,372 s each on 8 vCPUs (Intel Xeon).", "DD-RSH-CAM relaxation, with a search for lower states, in our DFT code, 7 runs (54 to 55 atoms): 341 to 8,200 s each on 8 vCPUs (Intel Xeon).", "DD-RSH-CAM band edges of the host in our DFT code (2 atoms): 29 s on 16 vCPUs (Intel Xeon).", "HSE06 single point of a reference in our DFT code (2 atoms): 10 s on 8 vCPUs (AMD EPYC).", "r²SCAN single point, with a search for lower states, in our DFT code, 4 runs (54 to 55 atoms): 77 to 234 s each on 8 vCPUs (Intel Xeon).", "r²SCAN single point of a reference in our DFT code (2 atoms): 9 s on 8 vCPUs (AMD EPYC).", "G₀W₀ of the host in our DFT code (2 atoms): 16 s on 16 vCPUs (Intel Xeon).", "G₀W₀ of a doped supercell in our DFT code (55 atoms): 189 s on 16 vCPUs (Intel Xeon)."]}